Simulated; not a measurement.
{"formula": "Cs3Rb3MnCl8", "space_group": "R-3m", "property": "magnetic ground state among collinear orders", "method": {"name": "r²SCAN+U+rVV10 (U = 1.7 eV on Mn)", "program": "dft", "known_error": "On oxides and halides with a U in our tests, it told rightly whether a magnet has a net moment or is an antiferromagnet in 158 of 184, missed measured ordered moments by 0.3 μB on average, and gave an order to 10 of 11 that really have none. Its competing phases and elements may have used any of our builds. Put on one zero, their energies agreed within 0.13 meV per atom in nine of ten, but about one magnetic run in fifty ended in another state."}, "notes": ["The moments are spins alone, and a site's is that within a sphere whose radius is about 0.4 of its atom's shortest bond.", "In our tests on five chlorides and bromides, the gap in r²SCAN with a U was up to 1.5 eV too narrow."], "caution": "Some of these results are doubtful; see the notes after them.", "structure": {"cell": {"a": 9.168, "c": 23.548}, "sites": [["Cs", "9d", 0.5, 0, 0.5], ["Rb", "9e", 0.5, 0, 0], ["Mn", "3a", 0, 0, 0], ["Cl", "6c", 0, 0, 0.256], ["Cl", "18h", 0.1344, 0.8656, 0.0632]], "relaxed_in": "r²SCAN+U+rVV10 (U = 1.7 eV on Mn)", "starting_structure": "a calculated one from the Alexandria database"}, "values": {"magnetic_order": "ferromagnetic", "kind_of_order_is_decided_in_this_method": false, "net_moment_μB_per_formula_unit": 5.0, "magnetisation_T": 0.1, "site_moments_μB": {"Mn": 4.55}}, "ground_state": {"method": "r²SCAN+U+rVV10", "program": "dft", "energy_above_hull_meV_per_atom": 59}, "notes_on_the_results": {"notes": ["The magnetic order is undecided, since the lowest states are too close to rank with confidence. One of them has opposed spins and no net moment, and the values are for another. The spins lie 9.2 Å or more apart and hardly couple, so they would be paramagnetic at all but the lowest temperatures.", "This is the lowest state found from four collinear starts. With the full k-points, and relaxed only where that promised a gain, the best other state, in which the share of Mn–Mn pairs that are opposed is 2/3 at 9.17 Å and 1/3 at 9.47 Å, lies within 0.1 meV per Mn of it. The gap depends on the order: in r²SCAN+U+rVV10 and on the same k-points, another state, with opposed spins and no net moment, has a gap that is 0.08 eV wider."]}}